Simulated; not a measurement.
{"formula": "Sr3ScP3", "space_group": "P2_1/c", "property": "point defect", "of": {"defect": "Sc vacancy"}, "method": {"name": "HSE06 supercell at one k-point, with the atoms held where r²SCAN+rVV10 left them after a search in PBEsol, and corrected for its size", "program": "VASP 6.6.1, with our DFT code for the band gap and the permittivities, and pydefect 0.10.1 for the correction"}, "notes": ["Charges from +3 to −3 were calculated, in a supercell of 56 atoms whose images lie 11.6 Å apart. There, at one mean-value k-point, away from Γ, VASP relaxed 51 defect structures with PBEsol, and then, with r²SCAN+rVV10, the best at each charge that the defect held. A relaxation stops, often at its first step in the second functional, once it is predicted to gain under 4 meV more in the first or 8 meV in the second, and that gain is counted. One that runs out of steps may have up to 50 meV left. The size correction (after Kumagai and Oba) uses a static permittivity of 13.9 to 14.9 by axis.", "At a charge of −1 or above, the vacancy's holes can bond the anions around it in many ways. So further starting structures brought those anions together, or moved one towards the empty site. The most promising new structures, if any, were also relaxed in r²SCAN+rVV10, and count where it finds them clearly lower. A still lower one isn't ruled out.", "The remaining notes are on the crystal's structure and ground state.", "The gap in r²SCAN+rVV10 is typically 20 to 30% too narrow, by our tests."], "caution": "Some of these results are doubtful; see the notes after them.", "structure": {"cell": {"a": 8.717, "b": 7.664, "c": 12.157, "beta": 96.72}, "sites": [["Sr", "4e", 0.0901, 0.1666, 0.1269], ["Sr", "4e", 0.3125, 0.7356, 0.79], ["Sr", "4e", 0.4008, 0.2336, 0.9201], ["Sc", "4e", 0.1716, 0.5882, 0.0486], ["P", "4e", 0.0842, 0.0584, 0.3644], ["P", "4e", 0.2584, 0.6068, 0.5131], ["P", "4e", 0.3805, 0.0766, 0.6636]], "relaxed_in": "r²SCAN+rVV10", "starting_structure": "a calculated one from the Alexandria database"}, "values": {"host_band_gap_eV": 2.35, "stable_charges": [3, 1, -3], "transition_levels": [{"charges": "+3/+1", "above_valence_band_eV": 0.99, "below_conduction_band_eV": 1.35}, {"charges": "+1/-3", "above_valence_band_eV": 1.39, "below_conduction_band_eV": 0.95}]}, "ground_state": {"method": "r²SCAN+rVV10", "program": "our DFT code", "energy_above_hull_meV_per_atom": 33, "magnetic_order": "none"}, "notes_on_the_results": {"notes": ["VASP then ran HSE06 on seven of the defect's structures and on the perfect cell, with the atoms held. Those are the states that were stable in r²SCAN or might become so, and the hybrid hasn't tested any other charge. The valence-band top is the perfect cell's highest level, moved by r²SCAN's step from its k-point to the true top, and the gap of 2.3 eV is HSE06's by our DFT code.", "As the Fermi level rises through the gap, the defect's charge goes from +3 to +1, then −3. (+3/+1) lies 0.99 eV above the valence-band top and 1.35 eV below the conduction-band bottom. It takes more than one electron at once (negative U), and there the charge +2 lies 0.14 eV higher. (+1/−3) lies 1.39 eV above the valence-band top and 0.95 eV below the conduction-band bottom. It takes more than one electron at once (negative U), and there the charge 0 lies 0.19 eV higher, −1 lies 0.12 eV higher and −2 lies 0.17 eV higher.", "Counting from the valence-band top, the study from r²SCAN+rVV10's energies, in the same gap, has (+3/+1) at 0.92 eV; (+1/−3) at 1.30 eV.", "At a charge of −3, its 4 nearest P (at first 2.50 to 2.59 Å away) move about 0.2 Å outwards. At a charge of +1, one P atom nearby moves 2.2 Å, into the empty site, and then has 2 P at 2.25 Å. At a charge of +3, one P atom nearby moves 2.5 Å, into the empty site, and then has 3 P at 2.23 to 2.28 Å.", "At a charge of +3 it has in effect become P on Sc's site beside a vacancy of P. No barrier to that change was calculated, so a plain vacancy may persist, with other levels. Only the nearest neighbours are listed, so longer bonds may be left out.", "The remaining notes are on the crystal's structure and ground state.", "The crystal lies 33 meV per atom above another structure of this formula, one built by analogy with a form of Sr₃InP₃, in space group Pnma."], "on_the_method": {"known_error": "This sort of defect wasn't checked systematically, but donors' levels deeper than 0.1 eV were 0.3 eV from measured ones on average, and anion vacancies' 0.5 eV."}}, "run_times": {"this_property": ["Our DFT code, r²SCAN single point (28 atoms, 18 k-points): 25 s on 4 vCPUs (Intel Xeon).", "Our DFT code, r²SCAN single point (28 atoms, 48 k-points): 15 s on 16 vCPUs (AMD EPYC).", "Our DFT code, r²SCAN single point with band energies, 4 runs (28 atoms): from 14 s (18 k-points, bands at 24 k-points) to 28 s (18 k-points, bands at 58 k-points) on 16 vCPUs, summing to 77 s.", "Our DFT code, HSE06 single point with band energies (28 atoms, 12 k-points, bands at 3 k-points): 4.4 min on 32 vCPUs (Intel Xeon).", "Our DFT code, r²SCAN DFPT Γ-point phonons, permittivity and Born charges with their ground state (28 atoms, 18 k-points, further k-points of its own for the field's response): 5.0 min on 16 vCPUs (Intel Xeon).", "pydefect, finite-size charge corrections, 63 runs: 1 to 3 s each on 4 vCPUs, summing to 2.4 min.", "Its runs, timed or not, include those on the perfect crystal, and the semilocal search for the defect's structures."]}}